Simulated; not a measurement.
{"formula": "NiIrGe2", "space_group": "P2_1/m", "property": "relaxed structure and formation energy", "method": {"name": "r²SCAN", "program": "our DFT code", "known_error": "On alloys and other crystals with few anions or none in our tests, it missed measured formation enthalpies by 0.05 eV per atom and volumes by 1.5% on average. Its competing phases and elements may have used any of our builds. Put on one zero, their energies agreed within 0.13 meV per atom in nine of ten, but about one magnetic run in fifty ended in another state."}, "notes": ["A learned potential took the relaxation's first steps, and DFT finished it. No distortion of lower symmetry was looked for, except any that an order of spins or orbitals brings, so the crystal may be unstable against one.", "The values with spin–orbit coupling rest on a further run, with no atom moved. All the others leave it out. In our tests on six compounds, our DFT code and VASP differed by 0.01 eV per atom on average in the coupling's effect on the formation energy.", "The hull is built from a list of measured and predicted phases of these elements, in the same method. Most of those were relaxed by a learned potential and then loosely by DFT, which in a few left the potential's cell as it was.", "In our tests the cohesive energies of 22 transition metals missed by 0.4 eV per atom on average, and a compound carries its elements' errors in proportion.", "The states at the Fermi level are averaged over about 0.1 eV.", "A label such as Ge1 counts that element's sites, in the structure's order.", "The formation energy is relative to ferromagnetic fcc Ni, fcc Ir and diamond Ge."], "values": {"formation_energy_eV_per_atom": -0.323, "energy_above_hull_meV_per_atom": 15, "cohesive_energy_eV_per_atom": 5.21, "band_gap_eV": 0.0, "states_at_fermi_level_per_eV_per_atom": 0.21, "unenhanced_sommerfeld_coefficient_mJ_per_K2_per_mol_of_atoms": 0.49, "density_g_per_cm3": 11.23, "volume_Å3_per_atom": 14.64, "magnetic_order": "none", "formation_energy_with_spin_orbit_eV_per_atom": -0.313, "band_gap_with_spin_orbit_eV": 0.0, "states_at_fermi_level_with_spin_orbit_per_eV_per_atom": 0.22, "dimensions_of_bonding": 3, "is_polar": false, "nearest_neighbours_Å": {"Ni–Ge": 2.4, "Ir–Ge": 2.44}, "neighbours": {"Ni": "6 Ge at 2.40 to 2.53 Å and 2 Ir at 2.67 and 2.72 Å", "Ir": "6 Ge at 2.44 to 2.54 Å, 2 Ni at 2.67 and 2.72 Å and 2 Ir at 3.08 Å", "Ge1": "3 Ni (2 at 2.41 and 1 at 2.53 Å) and 3 Ir (1 at 2.44 and 2 at 2.53 Å)", "Ge2": "3 Ni (1 at 2.40 and 2 at 2.52 Å) and 3 Ir (2 at 2.48 and 1 at 2.54 Å)"}, "shortest_distances_of_other_pairs_Å": {"Ge–Ge": 2.9, "Ni–Ni": 3.16}, "lowest_mixture_of_other_formulas": [{"formula": "Ir4Ge5", "space_group": "P-4c2", "share_of_atoms": 0.5, "formation_energy_eV_per_atom": -0.355, "structure_is_from": "the Materials Project"}, {"formula": "Ni3Ge2", "space_group": "Pnma", "share_of_atoms": 0.278, "formation_energy_eV_per_atom": -0.271, "structure_is_by_analogy": true}, {"formula": "Ni3IrGe4", "space_group": "Pm", "share_of_atoms": 0.222, "formation_energy_eV_per_atom": -0.293, "structure_is_from": "OQMD"}], "energy_above_that_mixture_meV_per_atom": -5}, "structure": {"cell": {"a": 5.283, "b": 3.599, "c": 6.16, "beta": 90.11}, "sites": [["Ni", "2e", 0.0054, 0.25, 0.2109], ["Ir", "2e", 0.5004, 0.25, 0.2971], ["Ge", "2e", 0.1885, 0.25, 0.5898], ["Ge", "2e", 0.6993, 0.25, 0.922]], "relaxed_in": "r²SCAN", "before_relaxation": {"source": "a calculated one from the Open Quantum Materials Database", "space_group": "P2_1/m", "cell": {"a": 5.346, "b": 3.627, "c": 6.206, "beta": 90.21}, "sites": [["Ni", "2e", 0.0063, 0.25, 0.2065], ["Ir", "2e", 0.5007, 0.25, 0.2986], ["Ge", "2e", 0.1877, 0.25, 0.5901], ["Ge", "2e", 0.6972, 0.25, 0.922]]}}, "notes_on_the_results": {"notes": ["The crystal lies 15 meV per atom above another structure of this formula, one from OQMD in space group Pmn2_1. That structure has a formation energy of −0.338 eV per atom and 14.6 Å³ per atom, and is listed with 8 atoms in its primitive cell. On its own mesh of k-points, that structure's gap is zero in r²SCAN.", "No lower state came from starting with parallel spins."]}, "run_times": {"relaxation_and_ground_state": ["The learned potential PET-OMat, first guess at the structure, which DFT may not use (8 atoms): 13 s on 4 vCPUs (AMD EPYC).", "Our DFT code, r²SCAN single point, 4 runs (8 atoms): from 11 s (80 k-points, spin-polarised) to 21 s (280 k-points, spin-polarised, light settings) on 4 vCPUs (AMD EPYC), summing to 62 s.", "Our DFT code, r²SCAN single point (8 atoms, 720 k-points): 9 s on 16 vCPUs (AMD EPYC).", "Our DFT code, r²SCAN relaxation (8 atoms, 300 k-points, 8 steps): 18 s on 16 vCPUs (AMD EPYC).", "Our DFT code, r²SCAN single point with band energies (8 atoms, 400 k-points, bands at 499 k-points): 12 s on 16 vCPUs (AMD EPYC).", "Our DFT code, r²SCAN single point with density of states (8 atoms, 160 k-points, 1,280-point k-mesh for the density of states): 14 s on 16 vCPUs (AMD EPYC).", "Our DFT code, r²SCAN+SOC single point with density of states (8 atoms, 160 k-points, 1,280-point k-mesh for the density of states): 38 s on 16 vCPUs (AMD EPYC).", "Together these used 29 vCPU-minutes."]}}